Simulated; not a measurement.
{"film": "amorphous In–Ga–Zn oxide (In:Ga:Zn = 1:1:4)", "defect": "one H in an oxygen vacancy", "series": "Single H atoms in oxygen vacancies in amorphous In–Ga–Zn oxide (In:Ga:Zn = 1:1:4), from site to site", "method": "Plane-wave PAW DFT in our DFT code, at the one k-point (¼, ¼, ¼) and at the film's own fixed lattice. r²SCAN found the structures, with the middle of a smooth cutoff at 330 eV in the searches and then at 540 eV. HSE06, DD-PBE0 and HISS are single points at those structures, at 510 eV. DD-PBE0 has 1/ε∞ = 0.272 of exact exchange, by the film's calculated ε∞, and HISS is a double range-separated hybrid. An even number of electrons was relaxed without spin, and then tested for a lower magnetic state in r²SCAN, but in the hybrids only at saddles with a narrow gap. \"HSE06, relaxed\" is no single point, but has each structure converged again in HSE06. At each charge DFT relaxed starting structures about the site, and for a full shell that stayed there a learned potential proposed more. The lowest form at the site was taken, which needn't be the lowest in the cell. Where hops were searched, it then settled, step by step, into any lower minimum that it reaches with its electrons kept, either over less than 0.2 eV or, if that minimum is no hop away, by a way no higher than its lowest hop. Values are for the settled form unless they say otherwise. Only forms with the H on metal were searched, and a hydroxyl beside trapped electrons may lie lower. Further electrons count as the defect's if a metal within 4.2 Å of the H has a good share of them, so their trap may be a new bond beside it. Some starts at −1 moved metals or an O by 1 to 3 Å to make room for one, and how fast such a form arises is unknown. The learned potential followed up only the first round of those starts, and only where that gave a new or lower form. A formation energy has the Fermi level at the conduction edge, counts O from ½O₂ and H from ½H₂ at rest, and has Kumagai and Oba's correction for a charge's images. A level (q/q′) is the Fermi level at which those charges tie. Levels are counted from the same method's conduction edge in the perfect cell, with its atoms at rest, so a negative one is in the gap and a positive one in the band. That edge is at Γ, from a 2×2×2 mesh. Electrons that spread over more than a quarter of the atoms are the band's, and give no value. Atoms' shares and charges, lengths and harmonic wavenumbers are r²SCAN's. A free energy adds the ideal gas and three modes for each atom that comes or goes, and no other change in the film's vibrations or edges. To see whether the glass itself had relaxed, each full shell's form was undone, with any missing O put back in the best of up to 25 holes. A form one hop away wasn't, and may include such a gain. It's the end of one of the lowest few hops, and others may end lower. In, Ga and Zn count as bonded to O within 2.65, 2.35 and 2.5 Å, and to H within 2.45, 2.2 and 2.25. A bond to O is broken or made if it passes that by 0.15 Å on both sides. Coordinates are in Å from the O, the vacant site, the H or the middle of two H.", "film's_making": "The film is modelled by 6 cubic, periodic and stoichiometric cells of 156 atoms, with no surface and no hydrogen of their own. A learned potential cooled each from a melt, at 10 K/ps from 1,900 to 700 K, at no pressure. 2 more of this film's cells were dropped for beginning to crystallise. r²SCAN relaxed the cells to zero pressure, though a cube keeps a shear stress of about 1 GPa, and aged them: it put a vacancy (neutral, and +2) or a proton at each O, or a hydride beside each metal atom, relaxed, undid that and relaxed again, and kept any form that was over 0.04 eV lower with no O–O or metal–metal bond. A wider search can still find lower ones. A sputtered or ALD film isn't made so, and its structure may differ.", "known_errors": "At 34 sites r²SCAN's search was repeated with twice the effort and another seed. Of their 60 forms, 49 kept their energy within 0.05 eV. Seven came out lower, by up to 0.4 eV (about 30% of r²SCAN's gap), and four higher, by up to 0.75. Forms in five compositions were relaxed again in cells eight times as large, in r²SCAN at the lower cutoff and with no new search. Some bare vacancies then gave their electrons to the band, and fell by 0.4 to 1.5 eV (30% of r²SCAN's gap or more), so the small cell can hold forms that a film wouldn't. They were all three neutral ones whose filled level lay within 0.3 eV of the conduction edge, three of 13 from there to 0.7, and seven of nine at +1 within 0.6, but none of 13 deeper forms. With electrons kept at the defect, 39 levels moved by 0.05 eV (root mean square; 4% of that gap), and 81 formation energies by 0.06, but 20 others, in which more than five atoms move over 0.5 Å, by 0.18 (15%). At the same structures, 16 r²SCAN levels differed in VASP by 0.04 eV, and 40 formation energies by 0.07 (root mean squares; 3 and 5% of the gap). From each method's conduction edge, 29 levels lay on average 0.57 eV higher in r²SCAN than in the RPA with G₀W₀'s edge, and 0.40 higher in HSE06 (19 and 14% of G₀W₀'s gap). DD-PBE0's and HISS's differed from the RPA's by 2 and 5% of it (root mean squares), though their gaps are 17% wider. Those tests were made before starts that rearrange the film were added at −1. With about twice the starts, that form's energy then stayed within 0.05 eV at 11 of 16 sites, fell at two, by up to 0.7 eV (about half of r²SCAN's gap), and rose at three, by up to 0.5. In cells eight times as large, 20 forms with two electrons trapped beside one H were relaxed again too. Five of the nine whose filled level lay over r²SCAN's conduction edge or within 0.3 eV of it gave them to the band, but none of 11 deeper ones. With their electrons kept, their levels moved by 0.05 eV (root mean square; 3% of r²SCAN's gap). ", "lab_check": "We found no measured thermodynamic level or formation energy of this defect in an amorphous film, so those and their trends with composition are unchecked. In crystalline ZnO, r²SCAN makes H on an O site a shallow donor, as is observed. Five of hydrogen's harmonic wavenumbers in crystalline ZnO and In₂O₃ were 5.3% from measured ones in r²SCAN (root mean square, with the stretches' anharmonicity taken out), which just misses our bar of 5%. This defect's two were 8% low and 5% high. HSE06's gap of amorphous InGaZnO₄ is 21% under measured ones, and DD-PBE0's and HISS's are 8 to 9% over.", "cell": {"atoms": "In12 Ga12 Zn48 O84", "side_Å": 12.46, "film's_density_g/cm³": 5.7}, "site": "cell 3, site 145 (GaZn2), an O that was chosen at random, apart from its cell's others", "that_O_in_the_perfect_film": {"its_metals_(and_how_many_O_each_has)": "Ga at 1.82 Å (4 O), Zn at 1.90 Å (4 O), Zn at 1.94 Å (4 O)", "Bader_charge_e": -1.29, "electron's_potential_energy_over_the_mean_at_O_eV": -0.02, "atoms_within_3.5_Å_xyz": "O 0.00 0.00 0.00; Ga -1.81 -0.22 -0.03; Zn 0.75 0.76 -1.57; Zn 0.62 0.94 1.58; O -2.58 1.41 -0.42; O -2.32 -1.30 -1.43; O -2.40 -0.99 1.56; O -1.06 1.96 2.09; O 0.36 -0.22 3.25; O 2.27 1.93 -1.37; O 2.12 2.04 1.47; Ga -1.78 2.77 0.58; O 1.86 -0.43 -2.79; Zn -1.20 -2.94 -1.16; Zn -1.64 -0.30 -2.95; Zn -1.65 0.24 2.99; O -0.36 1.15 -3.20"}, "cell's_gap_eV": {"r²SCAN": 1.22, "HSE06": 2.38, "DD-PBE0": 3.29, "HISS": 3.27, "HSE06, relaxed": 2.44}, "calculated_static_permittivity_in_the_correction": 12.2, "charges": [{"charge": "+1", "starting_structures": "28", "hydrogen_is": "H on metal", "hydrogen": [{"nearest_O_Å": 2.792, "its_metals": "Ga at 1.68 Å (3 O), Zn at 1.73 Å (3 O)", "Bader_charge_e": -0.44}], "from_the_chosen_site_Å": 0.2, "film's_change": {"furthest_move": "Zn by 0.89 Å", "move_over_0.5_Å": "1 Zn and 1 O", "bonds_broken": "1 Zn–O", "bonds_made": "1 Zn–O"}, "atoms_within_3.5_Å_xyz": "H 0.00 0.00 0.00; Ga -1.66 -0.25 0.11; Zn 0.79 0.74 -1.35; O -2.42 1.37 -0.25; O -2.18 -1.37 -1.23; O -2.23 -1.03 1.69; Zn 0.89 1.25 2.56; O -0.96 1.91 2.30; O 1.88 -0.50 -2.49; O -0.30 1.07 -2.98; O 2.30 1.89 -1.16; Zn -1.57 -0.41 -2.80; Ga -1.66 2.74 0.78; O 1.85 -2.39 1.47; Zn -1.17 -3.07 -0.99; O 2.24 2.11 1.67", "H's_wavenumbers_cm⁻¹": [1523, 983, 610], "formation_energy_eV": {"r²SCAN": 3.43, "HSE06": 3.55, "DD-PBE0": 3.96, "HISS": 4.17, "HSE06, relaxed": 3.57}, "of_which_the_images'_correction_in_r²SCAN_eV": 0.12, "a_lower_form_one_hop_away": {"hop": "from H on metal to a hydroxyl", "barrier_in_r²SCAN_eV": 1.12, "formation_energy_eV": {"r²SCAN": 2.94, "HSE06": 2.99, "DD-PBE0": 3.42, "HISS": 3.78, "HSE06, relaxed": 3.01}}, "to_add_for_a_free_energy_eV": {"for its O, against 0.2 bar of O₂": {"100 °C": -0.4}, "for its H, against 0.05 bar of H₂": {"100 °C": 0.31}, "note": "Those two gases can't be in equilibrium together. In H₂, water sets a far lower potential for O, which wasn't calculated."}}, {"charge": "0", "starting_structures": "10, of which 8 gave electrons to the conduction band", "hydrogen_is": "H on metal", "hydrogen": [{"nearest_O_Å": 2.878, "its_metals": "Zn at 1.68 Å (3 O), Zn at 1.74 Å (3 O)", "Bader_charge_e": -0.44}], "trapped_electrons": {"of_the_highest_filled_level": "Ga with 3 O has 13% (and gains 0.45 e), Zn with 3 O has 12% (and gains 0.24 e), Zn with 3 O has 10% (and gains 0.18 e)", "closest_of_those_metals": "Ga–Zn at 2.66 Å, against 2.93 in the perfect film"}, "from_the_chosen_site_Å": 0.3, "film's_change": {"furthest_move": "O by 1.66 Å", "move_over_0.5_Å": "1 O", "bonds_broken": "3 Zn–O", "bonds_made": "1 Zn–O"}, "trapped_electrons'_Kohn–Sham_level_eV": {"r²SCAN": -0.97, "HSE06": -1.82, "DD-PBE0": -2.69, "HISS": -2.58, "HSE06, relaxed": -1.61}, "formation_energy_eV": {"r²SCAN": 5.09, "HSE06": 5.12, "DD-PBE0": 5.18, "HISS": 5.54, "HSE06, relaxed": 5.1}}, {"charge": "−1", "starting_structures": "101, of which 56 gave electrons to the conduction band and 2 went to another place or bonding", "hydrogen_is": "H on metal", "hydrogen": [{"nearest_O_Å": 2.961, "its_metals": "Zn at 1.67 Å (3 O), Zn at 1.69 Å (3 O)", "Bader_charge_e": -0.44}], "trapped_electrons": {"of_the_highest_filled_level": "Zn with 3 O has 11% (and gains 0.36 e), Ga with 3 O has 11% (and gains 0.60 e), Zn with 3 O has 10% (and gains 0.31 e)", "closest_of_those_metals": "Zn–Ga at 2.48 Å, against 2.93 in the perfect film"}, "from_the_chosen_site_Å": 0.37, "film's_change": {"furthest_move": "O by 1.94 Å", "move_over_0.5_Å": "1 O and 1 Ga", "bonds_broken": "3 Zn–O", "bonds_made": "1 Zn–O"}, "atoms_within_3.5_Å_xyz": "H 0.00 0.00 0.00; Zn 0.44 0.54 -1.51; Zn 0.35 0.70 1.50; Ga -2.59 -0.70 -0.45; O 1.96 1.73 -1.39; O -1.28 1.75 2.02; O 1.86 1.81 1.45; O -2.69 1.16 -0.55; O 0.07 -0.41 3.17; O 1.54 -0.65 -2.74; O -2.65 -1.22 1.38; Ga -2.03 2.51 0.51; O 1.59 -2.62 1.32; O -0.62 0.91 -3.18; Zn -1.79 -0.65 -2.80; Zn -1.96 0.00 2.77; Zn -1.53 -2.82 -1.30", "H's_wavenumbers_cm⁻¹": [1527, 990, 535], "trapped_electrons'_Kohn–Sham_level_eV": {"r²SCAN": -0.77, "HSE06": -1.58, "DD-PBE0": -2.44, "HISS": -2.27, "HSE06, relaxed": -1.54}, "formation_energy_eV": {"r²SCAN": 4.45, "HSE06": 4.15, "DD-PBE0": 3.8, "HISS": 4.13, "HSE06, relaxed": 4.11}, "of_which_the_images'_correction_in_r²SCAN_eV": 0.11, "to_add_for_a_free_energy_eV": {"for its O, against 0.2 bar of O₂": {"100 °C": -0.4}, "for its H, against 0.05 bar of H₂": {"100 °C": 0.3}, "note": "Those two gases can't be in equilibrium together. In H₂, water sets a far lower potential for O, which wasn't calculated."}}], "level_(+1/−1)_from_the_conduction_edge_eV": {"r²SCAN": 0.51, "HSE06": 0.3, "DD-PBE0": -0.08, "HISS": -0.02, "HSE06, relaxed": 0.27}, "that_level_with_the_lower_forms_one_hop_away_eV": {"r²SCAN": 0.75, "HSE06": 0.58, "DD-PBE0": 0.19, "HISS": 0.18, "HSE06, relaxed": 0.55}, "stable_charge_at_the_conduction_edge,_before_any_hop": {"r²SCAN": "+1", "HSE06": "+1", "DD-PBE0": "−1", "HISS": "−1", "HSE06, relaxed": "+1"}, "those_methods_agree_on_it": false, "formation_energy_of_this_site's_vacancy_with_no_H,_before_any_settling_elsewhere,_by_charge_eV": {"+2": {"r²SCAN": 3.9, "HSE06": 4.26, "DD-PBE0": 5.06, "HISS": 5.24, "HSE06, relaxed": 4.32}, "0": {"r²SCAN": 3.75, "HSE06": 3.62, "DD-PBE0": 3.69, "HISS": 4.15, "HSE06, relaxed": 3.61}}, "energy_of_filling_it_from_H₂,_for_each_H,_with_electrons_at_the_conduction_edge_eV": {"from charge 0 to +1": {"r²SCAN": -0.32, "HSE06": -0.07, "DD-PBE0": 0.28, "HISS": 0.02, "HSE06, relaxed": -0.04}, "from charge +2 to +1": {"r²SCAN": -0.46, "HSE06": -0.7, "DD-PBE0": -1.1, "HISS": -1.07, "HSE06, relaxed": -0.75}}, "notes": ["In DD-PBE0 and HISS, the other charge is the stable one after that hop."], "note_on_the_runs": "A run of rough relaxations has up to four, with the time of all and the steps of the longest.", "run_times": ["rough r²SCAN relaxations of a search, in our DFT code, 13 runs (156 atoms): 44 to 486 s each on 8 vCPUs (AMD EPYC).", "relaxations with a learned potential, and not DFT, 2 runs (156 atoms): 5 to 6 s each on one shared H100.", "rough r²SCAN relaxations of a search, in our DFT code, 46 runs (156 atoms): 74 to 2,306 s each on 4 vCPUs (AMD EPYC, AMD EPYC 9755, Intel Xeon).", "r²SCAN relaxation and single point, in our DFT code, 4 runs (156 atoms): 203 to 604 s each on 8 vCPUs (AMD EPYC, AMD EPYC 9755, Intel Xeon).", "single points in HSE06, DD-PBE0, HISS, with the search for lower states, in our DFT code, 3 runs (156 atoms): 36 to 133 s each on one H100.", "HSE06 relaxation and single point, in our DFT code, 3 runs (156 atoms): 23 to 58 s each on one H100.", "single points in HSE06, DD-PBE0, HISS, with the search for lower states, in our DFT code, 2 runs (156 atoms): 40 to 42 s each on one H200.", "HSE06 relaxation and single point, in our DFT code, 2 runs (156 atoms): 19 to 26 s each on one H200.", "r²SCAN force constants by finite differences, in our DFT code, 3 runs (156 atoms): 218 to 247 s each on 8 vCPUs (AMD EPYC, AMD EPYC 9755).", "the molecule O₂ in each method, in our DFT code (2 atoms): 50 s on one H200.", "the molecule H₂ in each method, in our DFT code (2 atoms): 51 s on one H200.", "r²SCAN relaxation and single point, in our DFT code (156 atoms): 13 s on one H200.", "single points in r²SCAN, HSE06, DD-PBE0, HISS, with the search for lower states, in our DFT code (156 atoms): 111 s on one H200.", "single points in HSE06, with the search for lower states, in our DFT code (156 atoms): 31 s on one H200."]}